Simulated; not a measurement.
{"formula": "Ag2HgMnCl6", "space_group": "R3", "property": "effective masses", "method": {"name": "r²SCAN+U+rVV10 without spin–orbit coupling or phonons, as the bare bands' conductivity masses, averaged over each edge's carriers at 300 K", "program": "The DFT code and BoltzTraP2 26.3.1"}, "notes": ["A carrier's mass is the harmonic mean over directions.", "The distance to the next band is the least at one k-point, among the states within 0.1 eV of the edge.", "The masses are averaged over magnetic domains.", "Spin–orbit coupling on its heavy atoms can change the masses markedly.", "The moments are held in their order, which a real crystal may have lost at 300 K. Another order, even of nearly the same energy, can halve or double a heavy mass.", "These masses can depend strongly on the U, and with the same U two codes differed by a quarter in one of our tests. Real carriers in such a crystal may hop as small polarons, which are left out.", "The remaining notes are on the crystal's structure and ground state.", "In our tests on five chlorides and bromides, the gap in r²SCAN with a U was up to 1.5 eV too narrow.", "r²SCAN+U+rVV10 can choose the wrong magnetic order, or give one to a crystal that really has none."], "caution": "Some of these results are doubtful; see the notes after them.", "structure": {"cell": {"a": 6.847, "c": 17.02}, "sites": [["Ag", "3a", 0, 0, 0], ["Ag", "3a", 0, 0, 0.443], ["Hg", "3a", 0, 0, 0.1859], ["Mn", "3a", 0, 0, 0.7516], ["Cl", "9b", 0.0348, 0.6975, 0.3493], ["Cl", "9b", 0.043, 0.3707, 0.52]], "relaxed_in": "r²SCAN+U+rVV10 (U = 1.7 eV on Mn)", "starting_structure": "a calculated one from the Alexandria database"}, "values": {"electron_mass_mₑ": 0.52, "electron_masses_by_direction_mₑ": {"in the ab plane": 0.44, "along c": 0.77}, "electron_density_of_states_mass_mₑ": 0.51, "effective_density_of_conduction_states_at_300_K_per_cm3": 9.1e+18, "distance_to_the_next_conduction_band_of_its_spin_eV": 0.6, "hole_mass_mₑ": 4.2, "hole_masses_by_direction_mₑ": {"in the ab plane": 3.1, "along c": 13}, "hole_density_of_states_mass_mₑ": 5.5, "effective_density_of_valence_states_at_300_K_per_cm3": 3.2e+20, "distance_to_the_next_valence_band_of_its_spin_eV": 0.0}, "ground_state": {"method": "r²SCAN+U+rVV10", "program": "dft", "energy_above_hull_meV_per_atom": 43, "magnetic_order": "antiferromagnetic"}, "notes_on_the_results": {"notes": ["The gap of these bands, 1.47 eV, is well under HSE06's, 2.51, so their edges may be other states than the real ones, or have other shapes.", "The magnetic cell is twice as large as the crystal's primitive cell. That folds the bands, so the next band can be the same one, brought from another wavevector."], "on_the_method": {"known_error": "We have no test on magnets or on bands as narrow as its holes', whose masses depend strongly on the functional and the U, and whose real carriers often hop as small polarons."}}, "run_times": {"this_property": ["r²SCAN+U+rVV10 single point with band energies, 7 runs (20 atoms, 108 k-points, spin-polarised): from 59 s (bands at 1 k-point) to 7.3 min (bands at 289 k-points) on 16 vCPUs (Intel Xeon), summing to 25 min.", "BoltzTraP2, band interpolation and Boltzmann transport (20 atoms, 10 bands, 660 irreducible k-points): 33 s on 4 vCPUs (AMD EPYC).", "Together these used 6.8 vCPU-hours."]}}